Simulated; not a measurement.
{"formula": "Fe2Co3Ir4", "space_group": "C2/m", "property": "Bader charges", "method": {"name": "r²SCAN, with Bader's analysis of the density", "program": "our DFT code", "known_error": "In our tests on over 100 crystals, our DFT code's and VASP's mean charges of an element differed by 0.01 e in the median, and by about 0.3 e at most, in perchlorates, where our DFT code's match a calculation with all the electrons."}, "notes": ["A Bader charge is not an oxidation state: in a salt it's usually smaller, and in an alloy it also counts how the atoms share the space.", "Our own script averages the atoms' charges, and gives any maximum of the density on a bond between two like atoms of a non-metal or metalloid to those atoms.", "Electrons between the atoms, as in an electride, count as an atom's unless the density has a maximum there.", "The values leave out spin–orbit coupling.", "The remaining notes are on the crystal's structure and ground state.", "r²SCAN puts the magnetic metals Cr, Fe and Co too low in energy beside many of their compounds, so one that has been made can seem unstable, most of all where that element is among its competing phases.", "r²SCAN can give a metal moments that are too large, or that the real one lacks, and can choose the wrong order."], "structure": {"cell": {"a": 13.604, "b": 2.696, "c": 6.922, "beta": 114.57}, "sites": [["Fe", "4i", 0.3383, 0, 0.0124], ["Co", "2a", 0, 0, 0], ["Co", "4i", 0.1491, 0, 0.6796], ["Ir", "4i", 0.1873, 0, 0.325], ["Ir", "4i", 0.479, 0, 0.6666]], "relaxed_in": "r²SCAN", "starting_structure": "a calculated one from the Alexandria database"}, "values": {"mean_charges_e": {"Fe": 0.51, "Co": 0.27, "Ir": -0.46}, "mean_basin_volumes_Å3": {"Fe": 10.5, "Co": 10.4, "Ir": 15.8}}, "ground_state": {"method": "r²SCAN", "program": "our DFT code", "energy_above_hull_meV_per_atom": 95, "magnetic_order": "ferromagnetic"}, "run_times": {"this_property": ["Our DFT code, r²SCAN single point with Bader charges (9 atoms, 864 k-points, spin-polarised): 68 s on 16 vCPUs (AMD EPYC)."]}}